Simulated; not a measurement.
{"material": "amorphous SiO₂/largely crystalline HfO₂ with an oxide layer of Mo, at 3.6×10¹⁴ cations/cm²", "family": "thinner and thicker dipole layers between amorphous silica and largely crystalline hafnia", "design": {"dopant": "Mo", "codopant": null, "share": 50, "cations": 4}, "added_cations_1e14_per_cm2": {"Mo": 3.63}, "method": "Learned potentials made this structure. NEP89 quenched the two films, and PET-MAD relaxed them, and then, with every mass set to 25 u, melted the middle of the stack at 5000 K, held it at 3200 K for 4.5 ps, cooled it to 1400 K in 9 ps and then to 100 K, and relaxed it. r²SCAN at 500 eV (PAW, Γ point, dipole correction) then relaxed it for up to 12 steps, towards 0.12 eV/Å. Atoms tagged 0 stayed where the potentials put them, and those tagged 2 moved as one body. The undoped stacks' and crystalline oxides' values were calculated beforehand in the DFT code, with the same PAW files. A threshold shift is the vacuum step of a blank, which is the same stack with a layer of HfO₂, less this stack's. The blank's layer has as many cations as this one. What HSE06 adds to the blank is taken from a blank with eight. No cell was tested for whether bonds still join the silica to the hafnia.", "check_against_measurements": "At this dose the method failed its check. With La, Al and Y, mean shifts from the blank were 0.165 V off, where predicting no shift gives 0.166, though the three came out in the measured order. From the stack with no layer, which wasn't the check's zero, they were 0.05 V off. The measured values were interpolated or scaled from other doses, and the other elements and quantities are unchecked at this one. No measured shift was compared for Mo.", "limits": "There is no silicon channel, gate metal or fixed charge, and the layer was put at the interface by hand. The potentials have no explicit long-range electrostatics. PET-MAD's energies favour large dipoles more than r²SCAN's do, so it probably exaggerates differences between layers. The slab's free faces can set its gap. The melt's height is fixed by an assumed volume for each oxide, which the added thickness mostly repeats.", "note": "This is one small glass. Its step scatters from glass to glass by 0.6 to 1.2 V, depending on the layer, so only the mean of many is a prediction. A state's shares are as the DFT code divides it among the atoms, and another division would give other shares.", "zero_of_the_shifts": "The blank only adds HfO₂ to HfO₂, which should shift nothing, yet its vacuum step lies 0.21 ± 0.05 V from that of the stack with no layer, for an unknown cause. So the zero of these shifts is unsure by about that much, and those from the blank were mostly more negative than the measured ones. This layer's mean shift is negative from the blank and positive from the stack with no layer, so the calculation doesn't show which way it moves a threshold.", "r2SCAN": {"vacuum_step_hafnia_less_silica_eV": -1.964, "slab_gap_eV": 2.784, "highest_filled_state_shares": {"O": 0.95, "Si": 0.0, "Hf": 0.05, "Mo": 0.0}, "lowest_empty_state_shares": {"O": 0.38, "Si": 0.0, "Hf": 0.03, "Mo": 0.59}, "threshold_shift_V": 0.258, "largest_force_left_eV_per_angstrom": 0.119, "dopants": {"Mo": {"effective_coordination_number": 3.81, "oxygen_bond_angstrom": 1.772, "share_of_its_oxygens_on_Si": 0.07, "share_of_its_oxygens_on_Hf": 0.53}}, "Si_O_Si_bridges": 47, "oxygens_on_one_Si": 2, "O_O_bonds": 0}, "structure_from_the_learned_potentials": {"cell_angstrom": [10.5, 10.5, 29.0], "elements": "O O O O O Si Si O Si Si Si Si O O O O O O Si O O O Si O Si Si O Si Si O O O O O O Si O O O O Si O O O O Si Si Si O O O Si Si Si O O O O O O O Si O O O Si O O Si Si O O Hf Hf O Hf Hf O Hf O O O O O Hf O O O O Hf O O Hf Hf Hf Hf Hf O Hf O O Hf Hf O O O O O O O O Hf O O Hf O Hf O O O O O Hf O O Hf O O O O O Hf O O O O Hf O Hf O O O Hf O O O O O Mo O Mo O O O Mo O O O Mo O", "tags": "1110001010101101001111000100110001011100111010110101001111011100011100002121211222111211111221211111222121112222222222212111111221222111211212221111111111111111", "positions_angstrom": [[7.322, 0.589, 10.046], [1.153, 7.949, 9.664], [9.727, 8.489, 12.751], [3.056, 2.138, 5.433], [9.836, 2.84, 7.726], [6.588, 8.017, 8.683], [9.531, 6.885, 12.472], [6.633, 6.939, 7.479], [2.724, 8.257, 9.446], [5.746, 5.693, 6.991], [5.726, 3.498, 11.389], [9.728, 3.36, 6.172], [9.419, 9.605, 10.475], [6.404, 7.765, 15.243], [7.892, 8.933, 8.528], [2.657, 0.506, 11.211], [4.562, 0.267, 6.601], [6.863, 2.815, 7.666], [6.517, 6.403, 11.484], [1.662, 2.802, 11.776], [6.666, 2.358, 12.083], [6.56, 7.34, 10.151], [1.737, 2.535, 6.267], [1.404, 1.349, 7.343], [3.181, 6.99, 6.846], [0.884, 6.388, 10.07], [0.522, 5.616, 8.675], [4.098, 9.515, 7.467], [9.46, 9.919, 12.048], [3.553, 1.846, 13.282], [2.936, 9.624, 8.619], [5.341, 8.984, 8.356], [10.031, 4.957, 6.297], [0.181, 0.504, 12.218], [1.696, 6.51, 6.445], [1.238, 1.323, 11.262], [2.275, 5.922, 10.89], [3.438, 8.205, 10.904], [3.284, 7.019, 8.481], [5.412, 4.876, 8.352], [3.786, 0.487, 12.387], [0.566, 1.581, 9.828], [6.589, 4.825, 11.123], [1.871, 3.975, 7.036], [4.272, 3.879, 12.028], [6.883, 3.196, 6.071], [1.607, 5.817, 14.059], [2.917, 3.255, 12.712], [3.531, 8.483, 6.344], [2.244, 4.344, 13.687], [0.426, 2.668, 5.311], [3.374, 6.835, 11.805], [5.512, 3.273, 8.466], [0.095, 1.511, 8.299], [10.086, 6.361, 11.027], [7.878, 6.703, 12.381], [3.366, 9.797, 13.41], [0.041, 6.098, 13.543], [6.562, 4.777, 5.942], [5.299, 0.218, 11.849], [8.009, 0.079, 12.484], [8.493, 10.187, 9.302], [9.449, 0.382, 8.201], [4.343, 6.039, 6.266], [8.344, 2.953, 5.464], [6.82, 0.801, 11.606], [5.386, 2.789, 9.969], [4.98, 6.573, 12.083], [0.892, 5.282, 7.137], [4.426, 1.811, 6.224], [4.299, 2.592, 7.647], [5.72, 2.302, 5.376], [7.351, 1.802, 23.259], [0.41, 2.986, 19.565], [2.098, 0.659, 23.678], [0.46, 8.022, 19.489], [3.85, 1.809, 23.258], [5.629, 9.485, 20.036], [9.144, 0.204, 18.41], [2.095, 5.912, 23.686], [0.348, 3.062, 21.68], [9.098, 8.352, 23.628], [5.574, 6.835, 19.93], [0.406, 9.588, 18.211], [3.782, 2.979, 19.516], [5.603, 0.658, 23.682], [9.166, 6.971, 19.835], [3.725, 4.514, 18.081], [5.365, 10.222, 16.172], [7.373, 2.728, 19.578], [0.189, 1.651, 17.642], [0.346, 5.588, 21.871], [3.846, 7.062, 23.256], [2.219, 0.192, 18.324], [9.099, 9.72, 22.149], [5.683, 5.382, 18.29], [7.29, 7.953, 19.603], [5.61, 4.182, 19.963], [9.13, 5.535, 18.349], [7.442, 4.008, 18.037], [9.096, 5.91, 23.689], [0.348, 1.805, 23.259], [5.6, 9.723, 22.153], [5.578, 1.747, 19.828], [5.598, 5.914, 23.685], [3.861, 9.473, 18.158], [8.812, 5.479, 16.162], [2.057, 4.181, 20.057], [7.351, 0.337, 21.861], [5.598, 3.101, 23.633], [9.099, 3.097, 23.641], [2.097, 9.726, 22.15], [2.095, 8.354, 23.622], [0.347, 8.314, 21.669], [7.349, 7.059, 23.258], [0.347, 0.34, 21.863], [9.098, 4.469, 22.166], [7.358, 3.06, 21.68], [5.594, 8.355, 23.628], [5.897, 4.888, 16.21], [3.849, 8.314, 21.67], [0.211, 6.774, 17.88], [1.9, 5.556, 17.632], [2.157, 9.392, 20.028], [3.859, 1.533, 18.03], [5.512, 0.315, 18.391], [7.38, 6.537, 18.135], [7.353, 8.309, 21.672], [3.847, 5.587, 21.873], [7.37, 1.162, 18.114], [3.852, 0.34, 21.866], [5.598, 4.475, 22.163], [2.1, 3.1, 23.633], [9.24, 1.69, 19.748], [9.152, 4.232, 19.998], [2.286, 6.935, 19.186], [0.346, 7.061, 23.255], [0.395, 4.247, 17.94], [3.95, 8.035, 19.577], [9.097, 0.654, 23.679], [8.888, 9.454, 19.917], [7.35, 5.586, 21.872], [2.095, 4.473, 22.162], [3.85, 3.062, 21.676], [9.258, 0.053, 16.124], [3.616, 8.173, 15.677], [2.203, 0.142, 16.211], [2.613, 6.872, 13.253], [2.51, 9.378, 14.991], [8.46, 2.704, 15.779], [5.475, 8.467, 16.451], [1.784, 5.863, 15.678], [4.717, 7.124, 17.633], [7.39, 4.481, 13.964], [7.52, 4.406, 15.638], [1.013, 8.669, 14.755], [6.761, 9.022, 17.864], [0.48, 1.871, 14.633], [9.925, 1.66, 15.927], [1.98, 1.683, 19.656]]}, "structure_after_r2SCAN": {"cell_angstrom": [10.5, 10.5, 29.0], "elements": "O O O O O Si Si O Si Si Si Si O O O O O O Si O O O Si O Si Si O Si Si O O O O O O Si O O O O Si O O O O Si Si Si O O O Si Si Si O O O O O O O Si O O O Si O O Si Si O O Hf Hf O Hf Hf O Hf O O O O O Hf O O O O Hf O O Hf Hf Hf Hf Hf O Hf O O Hf Hf O O O O O O O O Hf O O Hf O Hf O O O O O Hf O O Hf O O O O O Hf O O O O Hf O Hf O O O Hf O O O O O Mo O Mo O O O Mo O O O Mo O", "tags": "1110001010101101001111000100110001011100111010110101001111011100011100002121211222111211111221211111222121112222222222212111111221222111211212221111111111111111", "positions_angstrom": [[7.348, 0.573, 10.076], [1.17, 7.941, 9.685], [9.782, 8.473, 12.731], [3.056, 2.138, 5.433], [9.836, 2.84, 7.726], [6.588, 8.017, 8.683], [9.558, 6.874, 12.454], [6.633, 6.939, 7.479], [2.735, 8.254, 9.448], [5.746, 5.693, 6.991], [5.762, 3.497, 11.389], [9.728, 3.36, 6.172], [9.442, 9.587, 10.46], [6.41, 7.899, 15.213], [7.892, 8.933, 8.528], [2.792, 0.563, 11.134], [4.562, 0.267, 6.601], [6.863, 2.815, 7.666], [6.539, 6.397, 11.474], [1.712, 2.78, 11.789], [6.709, 2.361, 12.085], [6.565, 7.335, 10.146], [1.737, 2.535, 6.267], [1.404, 1.349, 7.343], [3.181, 6.99, 6.846], [0.908, 6.374, 10.066], [0.522, 5.616, 8.675], [4.098, 9.515, 7.467], [9.548, 9.908, 12.025], [3.596, 1.829, 13.298], [2.936, 9.624, 8.619], [5.341, 8.984, 8.356], [10.031, 4.957, 6.297], [0.334, 0.414, 12.164], [1.696, 6.51, 6.445], [1.333, 1.31, 11.217], [2.301, 5.896, 10.878], [3.453, 8.19, 10.907], [3.284, 7.019, 8.481], [5.412, 4.876, 8.352], [3.84, 0.484, 12.381], [0.598, 1.589, 9.82], [6.621, 4.822, 11.106], [1.871, 3.975, 7.036], [4.315, 3.867, 12.055], [6.883, 3.196, 6.071], [1.608, 5.79, 14.046], [2.959, 3.24, 12.73], [3.531, 8.483, 6.344], [2.261, 4.311, 13.714], [0.426, 2.668, 5.311], [3.396, 6.809, 11.794], [5.512, 3.273, 8.466], [0.095, 1.511, 8.299], [10.107, 6.343, 11.016], [7.905, 6.718, 12.356], [3.279, 9.8, 13.344], [0.049, 6.06, 13.522], [6.562, 4.777, 5.942], [5.384, 0.188, 11.95], [8.13, 0.125, 12.499], [8.505, 10.176, 9.304], [9.449, 0.382, 8.201], [4.343, 6.039, 6.266], [8.344, 2.953, 5.464], [6.891, 0.798, 11.644], [5.406, 2.789, 9.974], [5.003, 6.56, 12.081], [0.892, 5.282, 7.137], [4.426, 1.811, 6.224], [4.299, 2.592, 7.647], [5.72, 2.302, 5.376], [7.115, 1.844, 23.199], [0.13, 3.004, 19.504], [1.862, 0.7, 23.618], [0.226, 8.098, 19.415], [3.614, 1.85, 23.199], [5.401, 9.527, 19.969], [8.79, 0.181, 18.305], [1.859, 5.954, 23.626], [0.111, 3.104, 21.62], [8.862, 8.393, 23.568], [5.348, 6.874, 19.895], [0.145, 9.672, 18.142], [3.539, 3.048, 19.454], [5.366, 0.7, 23.622], [8.954, 7.006, 19.782], [3.524, 4.605, 18.05], [5.288, 10.314, 16.158], [7.142, 2.798, 19.518], [-0.172, 1.707, 17.461], [0.109, 5.629, 21.812], [3.609, 7.104, 23.196], [1.984, 0.236, 18.227], [8.862, 9.761, 22.09], [5.474, 5.443, 18.236], [7.085, 7.992, 19.563], [5.389, 4.231, 19.903], [8.903, 5.587, 18.282], [7.205, 4.093, 17.979], [8.859, 5.952, 23.629], [0.111, 1.846, 23.199], [5.363, 9.765, 22.093], [5.33, 1.806, 19.808], [5.361, 5.956, 23.626], [3.644, 9.569, 18.108], [8.573, 5.531, 16.106], [1.802, 4.24, 19.973], [7.114, 0.378, 21.801], [5.361, 3.142, 23.573], [8.862, 3.138, 23.582], [1.861, 9.767, 22.09], [1.858, 8.395, 23.562], [0.111, 8.355, 21.609], [7.112, 7.101, 23.198], [0.111, 0.382, 21.804], [8.861, 4.511, 22.107], [7.121, 3.101, 21.62], [5.358, 8.396, 23.568], [5.658, 4.994, 16.16], [3.612, 8.356, 21.61], [-0.004, 6.819, 17.83], [1.662, 5.571, 17.634], [1.916, 9.449, 19.956], [3.63, 1.617, 17.981], [5.278, 0.413, 18.365], [7.168, 6.613, 18.082], [7.116, 8.35, 21.612], [3.611, 5.628, 21.813], [7.095, 1.305, 18.047], [3.615, 0.382, 21.806], [5.362, 4.516, 22.104], [1.863, 3.141, 23.574], [8.989, 1.695, 19.646], [8.893, 4.265, 19.939], [2.085, 7.017, 19.096], [0.11, 7.103, 23.196], [0.141, 4.277, 17.892], [3.743, 8.11, 19.518], [8.86, 0.695, 23.62], [8.68, 9.486, 19.882], [7.114, 5.628, 21.812], [1.859, 4.514, 22.102], [3.613, 3.104, 21.617], [8.842, 0.031, 16.064], [3.626, 8.23, 15.612], [2.077, 0.147, 16.125], [2.632, 6.831, 13.245], [2.45, 9.368, 14.938], [8.098, 2.746, 15.619], [5.467, 8.568, 16.423], [1.712, 5.854, 15.674], [4.657, 7.304, 17.619], [7.112, 4.652, 13.895], [7.265, 4.488, 15.56], [1.005, 8.539, 14.756], [6.771, 9.188, 17.861], [0.116, 1.693, 14.523], [9.525, 1.625, 15.803], [1.704, 1.736, 19.532]]}, "run_times": ["melt and quench of 2 cells with the learned potential PET-MAD, 64 runs (160 atoms): 2,015 to 5,347 s each on 4 vCPUs (AMD EPYC, Intel Xeon).", "r²SCAN relaxation, 128 runs (160 atoms): 120 to 696 s each on 16 vCPUs (AMD EPYC, Intel Xeon).", "HSE06 single point, 4 runs (160 atoms): 704 to 788 s each on 16 vCPUs (AMD EPYC, Intel Xeon)."]}